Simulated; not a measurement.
{"formula": "Ga(SH)S", "space_group": "Pna2_1", "property": "Bader charges", "method": {"name": "r²SCAN, with Bader's analysis of the density", "program": "our DFT code", "known_error": "In our tests on over 100 crystals, our DFT code's and VASP's mean charges of an element differed by 0.01 e in the median, and by about 0.3 e at most, in perchlorates, where our DFT code's match a calculation with all the electrons."}, "notes": ["Sites are numbered by element in the order of the structure's list, and are given only where an element's atoms differ by 0.05 e or more.", "A Bader charge is not an oxidation state: in a salt it's usually smaller, and in an alloy it also counts how the atoms share the space.", "Our own script averages the atoms' charges, and gives any maximum of the density on a bond between two like atoms of a non-metal or metalloid to those atoms.", "The remaining notes are on the crystal's structure and ground state.", "The gap in r²SCAN is typically 20 to 30% too narrow, by our tests."], "values": {"mean_charges_e": {"Ga": 1.32, "H": 0.09, "S": -0.7}, "charges_of_unlike_sites_e": {"S1": -0.91, "S2": -0.49}, "mean_basin_volumes_Å3": {"Ga": 12.8, "H": 5.4, "S": 30.0}}, "structure": {"cell": {"a": 6.506, "b": 8.02, "c": 5.993}, "sites": [["Ga", "4a", 0.0589, 0.1124, 0], ["H", "4a", 0.1279, 0.6818, 0.165], ["S", "4a", 0.072, 0.1236, 0.3709], ["S", "4a", 0.0941, 0.6371, 0.3802]], "relaxed_in": "r²SCAN", "starting_structure": "a calculated one from the Alexandria database"}, "ground_state": {"method": "r²SCAN", "program": "our DFT code", "energy_above_hull_meV_per_atom": 8, "magnetic_order": "none"}, "run_times": {"this_property": ["Our DFT code, r²SCAN single point with Bader charges (16 atoms, 144 k-points): 30 s on 4 vCPUs (Intel Xeon)."]}}